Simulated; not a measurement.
{"formula": "Li3Al3SiO8", "space_group": "R-3m", "property": "relaxed structure and formation energy", "method": {"name": "r²SCAN", "program": "dft", "known_error": "On oxides and halides in our tests, it missed measured formation enthalpies by 0.07 eV per atom and volumes by 1% on average. Its competing phases and elements may have used any of our builds. Put on one zero, their energies agreed within 0.13 meV per atom in nine of ten, but about one magnetic run in fifty ended in another state."}, "notes": ["A learned potential took the relaxation's first steps, and DFT finished it. No distortion of lower symmetry was looked for, except any that an order of spins or orbitals brings, so the crystal may be unstable against one.", "The hull is built from a list of measured and predicted phases of these elements, in the same method. Most of those were relaxed by a learned potential and then loosely by DFT, which in a few left the potential's cell as it was.", "A label such as O1 counts that element's sites, in the structure's order.", "The formation energy is relative to bcc Li, fcc Al, diamond Si and O₂ molecules.", "Our list of phases has no other structure of this formula, so none was compared.", "The gap in r²SCAN is typically 20 to 30% too narrow, by our tests."], "structure": {"cell": {"a": 5.541, "c": 14.264}, "sites": [["Li", "9d", 0.5, 0, 0.5], ["Al", "9e", 0.5, 0, 0], ["Si", "3a", 0, 0, 0], ["O", "6c", 0, 0, 0.2634], ["O", "18h", 0.1571, 0.8429, 0.0684]], "relaxed_in": "r²SCAN", "before_relaxation": {"source": "a calculated one from the Alexandria database", "space_group": "R-3m", "cell": {"a": 5.601, "c": 14.501}, "sites": [["Li", "9d", 0.5, 0, 0.5], ["Al", "9e", 0.5, 0, 0], ["Si", "3a", 0, 0, 0], ["O", "6c", 0, 0, 0.2639], ["O", "18h", 0.1572, 0.8428, 0.0681]]}}, "values": {"formation_energy_eV_per_atom": -2.948, "energy_above_hull_meV_per_atom": 57, "cohesive_energy_eV_per_atom": 5.81, "band_gap_eV": 7.21, "gap_is_direct": false, "least_direct_gap_eV": 7.46, "density_g_per_cm3": 3.39, "volume_Å3_per_atom": 8.43, "magnetic_order": "none", "dimensions_of_bonding": 3, "is_polar": false, "nearest_neighbours_Å": {"Si–O": 1.8, "Al–O": 1.88, "Li–O": 2.09}, "neighbours": {"Li": "6 O (4 at 2.09 and 2 at 2.11 Å) [LiO₆ octahedron, angles 77 to 103°]", "Al": "6 O (2 at 1.88 and 4 at 1.91 Å) [AlO₆ octahedron, angles 80 to 100°]", "Si": "6 O at 1.80 Å [SiO₆ octahedron, angles 87 to 93°]", "O1": "3 Al at 1.88 Å and 3 Li at 2.11 Å", "O2": "1 Si at 1.80 Å, 2 Al at 1.91 Å and 2 Li at 2.09 Å"}, "shortest_distances_of_other_pairs_Å": {"Li–Li": 2.77, "Al–Al": 2.77, "Al–Si": 2.77, "Li–Al": 2.87, "Li–Si": 2.87}, "lowest_mixture_of_other_formulas": [{"formula": "Li3AlSiO5", "space_group": "Pna2_1", "share_of_atoms": 0.533, "formation_energy_eV_per_atom": -2.837, "structure_is_from": "the Materials Project"}, {"formula": "LiAl5O8", "space_group": "P4_332", "share_of_atoms": 0.373, "formation_energy_eV_per_atom": -3.235, "structure_is_from": "the Materials Project"}, {"formula": "LiAlSiO4", "space_group": "R3", "share_of_atoms": 0.093, "formation_energy_eV_per_atom": -3.042, "structure_is_from": "the Materials Project"}], "energy_above_that_mixture_meV_per_atom": 57}, "notes_on_the_results": {"notes": ["Through its 6 O, Li shares edges with 4 Li, 4 Al and 2 Si, and corners with 6 Al. Through its 6 O, Al shares edges with 4 Li, 4 Al and 2 Si, and corners with 6 Li. Through its 6 O, Si shares edges with 6 Li and 6 Al.", "No moments survive from a start with parallel spins.", "The band gap is indirect, from a point near k = (0.19, 0.19, 0) to Γ. The least direct gap lies at Γ. Here k is in the reciprocal axes of the conventional cell."]}, "run_times": {"relaxation_and_ground_state": ["The learned potential PET-MAD, first guess at the structure, which DFT may not use (15 atoms): 15 s on 4 vCPUs (AMD EPYC).", "r²SCAN single point, 2 runs (15 atoms): 7 s (4×4×4 k-mesh, spin-polarised) and 9 s (7×7×7 k-mesh) on 4 vCPUs (Intel Xeon).", "r²SCAN relaxation (15 atoms, 4×4×4 k-mesh, 6 steps): 9 s on 4 vCPUs (Intel Xeon).", "r²SCAN single point with band energies, 3 runs (15 atoms, 4×4×4 k-mesh): from 6 s (bands at 14 k-points) to 9 s (bands at 61 k-points) on 4 vCPUs (Intel Xeon), summing to 22 s.", "Together these used 4.1 vCPU-minutes."]}}